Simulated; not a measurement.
{"formula": "MnAsO4", "space_group": "Cc", "property": "relaxed structure and formation energy", "method": {"name": "r²SCAN+U (U = 1.7 eV on Mn)", "program": "dft", "known_error": "On oxides and halides with a U in our tests, it missed measured formation enthalpies by 0.03 eV per atom and volumes by 1% on average. Its competing phases and elements may have used any of our builds. Put on one zero, their energies agreed within 0.13 meV per atom in nine of ten, but about one magnetic run in fifty ended in another state."}, "notes": ["A learned potential took the relaxation's first steps, and DFT finished it. No distortion of lower symmetry was looked for, except any that an order of spins or orbitals brings, so the crystal may be unstable against one.", "The hull is built from a list of measured and predicted phases of these elements, in the same method. Most of those were relaxed by a learned potential and then loosely by DFT, which in a few left the potential's cell as it was.", "The energies of the metals with a U, and of O₂, F₂ and Cl₂, each have a shift that is fitted to measured formation enthalpies.", "A label such as O1 counts that element's sites, in the structure's order.", "The formation energy is relative to Mn's fitted energy, black As (not its usual form) and O₂'s fitted energy.", "In our tests on oxides, the gap in r²SCAN with a U missed measured ones by 0.5 eV on average, and was about as often too wide as too narrow.", "r²SCAN+U can choose the wrong magnetic order, or give one to a crystal that really has none."], "caution": "Some of these results are doubtful; see the notes after them.", "structure": {"cell": {"a": 5.625, "b": 10.005, "c": 5.531, "beta": 119.83}, "sites": [["Mn", "4a", 0, 0.1232, 0], ["As", "4a", 0.0616, 0.3552, 0.583], ["O", "4a", 0.1459, 0.2948, 0.3396], ["O", "4a", 0.1754, 0.2274, 0.8325], ["O", "4a", 0.3534, 0.458, 0.7132], ["O", "4a", 0.3611, 0.0488, 0.1658]], "relaxed_in": "r²SCAN+U (U = 1.7 eV on Mn)", "before_relaxation": {"source": "a calculated one from the Alexandria database", "space_group": "I4_1md", "cell": {"a": 6.574, "c": 5.866}, "sites": [["Mn", "4a", 0, 0, 0], ["As", "4a", 0, 0, 0.4843], ["O", "8b", 0, 0.1852, 0.258], ["O", "8b", 0, 0.1865, 0.7265]]}}, "values": {"formation_energy_eV_per_atom": -1.619, "energy_above_hull_meV_per_atom": 72, "band_gap_eV": 1.48, "gap_is_direct": false, "least_direct_gap_eV": 1.57, "density_g_per_cm3": 4.77, "volume_Å3_per_atom": 11.25, "magnetic_order": "ferromagnetic", "kind_of_order_is_decided_in_this_method": false, "net_moment_μB_per_formula_unit": 4.0, "dimensions_of_bonding": 3, "is_polar": true, "nearest_neighbours_Å": {"As–O": 1.71, "Mn–O": 1.91}, "neighbours": {"Mn": "6 O at 1.91 to 2.37 Å [MnO₆ octahedron, uneven bonds, angles 77 to 103°]", "As": "5 O (4 at 1.71 to 1.76 and 1 at 2.08 Å)", "O1": "1 As at 1.74 Å and 2 Mn at 1.92 and 2.37 Å", "O2": "2 As at 1.75 and 2.08 Å and 1 Mn at 1.96 Å", "O3": "1 As at 1.76 Å and 2 Mn at 1.92 and 2.15 Å", "O4": "1 As at 1.71 Å and 1 Mn at 1.91 Å (As–O–Mn 110°)"}, "shortest_distances_of_other_pairs_Å": {"Mn–Mn": 3.7}, "lowest_mixture_of_other_formulas": [{"formula": "MnAs2O6", "space_group": "P-31m", "share_of_atoms": 0.75, "formation_energy_eV_per_atom": -1.639, "structure_is_from": "the Materials Project"}, {"formula": "MnO2", "space_group": "P4_2/mnm", "share_of_atoms": 0.25, "formation_energy_eV_per_atom": -1.836, "structure_is_from": "the Materials Project"}], "energy_above_that_mixture_meV_per_atom": 69}, "measured": ["Measured on MnAsO4 (P21/c): volume 11.89 Å³/atom (293 K, diffraction)."], "notes_on_the_results": {"notes": ["Opposed spins lay about as low or lower in the rougher runs, and that order may not have been relaxed in the structure by which parallel spins then gained, so the kind of order isn't decided.", "The crystal's relaxation began in space group I4_1md with 12 atoms in the primitive cell, and didn't keep that symmetry.", "Through its 6 O, Mn shares edges with 2 As, and corners with 4 Mn (Mn–O–Mn 123 to 131°) and 3 As. Through its 5 O, As shares edges with 2 Mn, and corners with 3 Mn and 2 As (As–O–As 132°).", "The crystal lies 72 meV per atom above another structure of this formula, a measured one (COD 4344916) in space group P2_1/c. That structure has a formation energy of −1.692 eV per atom and 12.0 Å³ per atom, and is listed with 24 atoms in its primitive cell. On its own mesh of k-points, that structure's gap is 1.4 eV in r²SCAN+U (a full calculation may find another magnetic order, and a gap that differs by about 1 eV).", "The gap depends on the magnetic order: on the k-points of the final runs in r²SCAN+U, an order with opposed spins at +4.3 meV per Mn has a gap about 0.4 eV wider than the given order's.", "Occupations of the d shells' natural orbitals, out of 1 for each spin, with U = 1.7 eV on Mn: Mn, majority 1.00 × 2, 0.99, 0.97, 0.48 and minority 0.25, 0.13, 0.08, 0.06, 0.04.", "The electrons with a U may settle in several states, and this is the lowest that a search found in this cell.", "The band gap is indirect, from a point near k = (0.24, 1, −0.09) to a point near k = (0.54, 0.01, −0.66). Both edges of the gap belong to the majority spin. The least direct gap within one spin lies at a point near k = (0.44, 1, −0.2). Here k is in the reciprocal axes of the conventional cell."]}, "run_times": {"relaxation_and_ground_state": ["The learned potential PET-OMat, first guess at the structure, which DFT may not use (12 atoms): 10 s on 4 vCPUs (Intel Xeon).", "r²SCAN+U single point, 14 runs (spin-polarised): from 16 s (12 atoms, 72 k-points) to 33 s (24 atoms, 32 k-points, light settings) on 4 vCPUs (Intel Xeon), summing to 5.8 min.", "r²SCAN+U single point, 30 runs (spin-polarised): from 11 s (24 atoms, 32 k-points, light settings) to 4.1 min (48 atoms, 192 k-points) on 16 vCPUs (Intel Xeon), summing to 23 min.", "r²SCAN+U search for the lowest filling of the orbitals, 3 runs (spin-polarised, light settings): from 13 s (12 atoms, 3×3×3 k-mesh) to 86 s (48 atoms, 6 k-points) on 4 vCPUs (Intel Xeon), summing to 1.9 min.", "r²SCAN+U relaxation, 16 runs (spin-polarised): from 22 s (24 atoms, 32 k-points, 6 steps) to 8.0 min (48 atoms, 90 k-points, 14 steps) on 16 vCPUs, summing to 25 min.", "r²SCAN+U single point with band energies, 3 runs (12 atoms, 288 k-points, spin-polarised): from 30 s (bands at 30 k-points) to 40 s (bands at 43 k-points) on 16 vCPUs (Intel Xeon), summing to 1.8 min.", "Together these used 14 vCPU-hours."]}}